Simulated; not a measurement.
{"material": "amorphous Al₃₈Si₃₁B₁₆Mg₁₅ oxynitride with 30% N", "nominal_atomic_percent": {"Al": 16.01, "B": 6.74, "Mg": 6.32, "N": 17.36, "O": 40.51, "Si": 13.06}, "how_its_cells_were_made": "The learned potential PET-MAD-S 1.6 cooled 6 melts of about 100 atoms (starting temperature 4000 to 4300 K) at 110 to 120 K/ps, with its pressure corrected to DFT's, to 45% of their starting temperature, and then to 300 K in a few ps. VASP, in r²SCAN+rVV10 without spin, then relaxed each glass's atoms and volume at 0 K. Springs kept the hot anions from pairing. So fast a quench leaves more disorder than a real glass has, and the composition may really crystallise or unmix.", "cell": "Number 6 of 6. One cell's values scatter about the glass's.", "atoms_in_the_cell": {"Al": 16, "B": 6, "Mg": 7, "N": 18, "O": 39, "Si": 13}, "structure": {"method": "A learned potential's quench, last relaxed in r²SCAN+rVV10 by our DFT code.", "cubic_cell_side_angstrom": 10.308, "positions_angstrom": {"Al": [[10.21, 9.84, 0.47], [7.31, 0.12, 3.66], [6.4, 2.75, 5.0], [3.03, 7.86, 6.5], [4.4, 2.38, 9.55], [0.28, 0.61, 2.81], [5.55, 2.2, 2.09], [4.75, 9.82, 3.21], [5.87, 8.08, 7.72], [0.75, 3.4, 4.48], [0.22, 3.01, 1.44], [3.24, 9.54, 8.86], [7.28, 4.62, 1.2], [5.99, 7.13, 2.43], [4.8, 0.33, 6.21], [9.85, 3.31, 8.8]], "B": [[3.11, 6.05, 1.08], [4.98, 3.5, 6.98], [3.56, 8.29, 1.26], [10.24, 6.71, 4.91], [8.75, 2.01, 3.37], [1.65, 1.16, 9.01]], "Mg": [[2.55, 2.59, 7.29], [5.5, 5.04, 4.03], [2.8, 0.71, 1.07], [5.94, 9.4, 0.47], [2.66, 7.4, 3.55], [7.86, 2.06, 0.06], [0.47, 7.43, 1.89]], "N": [[2.47, 7.3, 1.35], [5.8, 2.2, 6.71], [9.78, 4.08, 5.71], [2.35, 3.08, 3.45], [5.6, 6.4, 8.41], [4.74, 4.36, 5.9], [4.47, 8.2, 2.47], [4.02, 2.57, 1.06], [3.86, 9.27, 0.26], [8.79, 6.52, 5.03], [1.96, 4.15, 6.06], [4.37, 9.12, 7.29], [3.21, 1.24, 5.65], [3.1, 1.17, 8.9], [5.07, 2.61, 3.78], [9.83, 2.88, 3.15], [1.08, 10.16, 9.39], [4.34, 3.76, 8.29]], "O": [[0.65, 6.93, 3.78], [6.92, 4.48, 9.77], [7.76, 1.76, 4.37], [1.96, 8.33, 7.91], [0.94, 2.24, 8.52], [7.07, 2.9, 1.63], [8.28, 2.63, 8.28], [8.77, 0.77, 2.63], [6.07, 0.36, 2.2], [6.78, 8.96, 9.02], [9.43, 8.88, 7.98], [7.58, 0.38, 7.42], [9.4, 3.22, 0.17], [8.63, 5.8, 1.35], [0.87, 0.84, 4.41], [8.14, 6.69, 9.21], [2.45, 8.94, 5.11], [0.6, 9.38, 2.09], [3.18, 6.08, 7.5], [3.58, 5.65, 10.15], [1.58, 3.98, 1.02], [3.42, 5.21, 2.18], [7.21, 4.29, 4.74], [0.94, 0.05, 6.75], [3.39, 0.6, 3.05], [7.03, 7.86, 1.17], [9.6, 8.11, 0.44], [7.66, 5.07, 7.18], [6.27, 6.97, 4.17], [0.84, 1.33, 1.27], [7.01, 8.06, 6.43], [3.37, 6.57, 5.17], [0.66, 6.53, 6.13], [6.09, 1.63, 9.34], [5.66, 10.18, 4.7], [6.02, 5.41, 2.13], [0.21, 4.81, 8.24], [8.01, 8.93, 4.07], [8.64, 0.19, 9.97]], "Si": [[4.22, 5.48, 8.68], [3.3, 5.19, 6.05], [0.67, 9.33, 7.97], [8.34, 7.12, 0.44], [2.89, 3.66, 1.91], [7.09, 5.6, 8.61], [6.96, 1.8, 7.91], [8.34, 4.98, 5.67], [0.56, 4.96, 6.69], [1.88, 0.13, 5.42], [3.51, 1.99, 4.05], [8.15, 9.69, 8.59], [7.52, 7.67, 4.97]]}}, "density": {"method": "The volume that VASP's r²SCAN+rVV10 gave after the learned potential's quench.", "known_error": "It was 4% from the measured density (root mean square) in 45 oxide glasses and dense films.", "g_per_cm3": 2.89}, "thermal_conductivity": {"method": "Calculated by the harmonic theory of Allen and Feldman, in r²SCAN+rVV10 without spin, by our plane-wave PAW DFT code. That relaxed the cell's atoms again at its volume, to 0.003 eV/Å, and found its force constants by perturbation theory, at 500 eV and Γ. They were interpolated to 4×4×4 wavevectors, with the long-ranged forces of the Born charges. A mode's diffusivity sums its couplings to the others by the heat flux, and we gave that sum's delta function a Gaussian's standard deviation of 1.6 meV, which is four spacings of the lower half of the modes. The modes have Bose–Einstein statistics, and the structure is frozen at every temperature. Anharmonicity, the long free paths of sound waves, any electrons' heat and a film's interfaces are left out.", "known_error": "It usually reads low, and it failed its check on films. For about 55 bulk oxide glasses at room temperature, it gave a median 0.8 of the measured value, and 0.65 to 1.1 for eight in ten. About a quarter of those were measured as diffusivities, which we multiplied by our own heat capacities. For 19 oxide and nitride films the median was 0.8 too, but that range was 0.5 to 1.6, and it predicted the changes between one laboratory's films no better than assuming none. In–Zn and In–Ga–Zn oxides read 0.45 to 0.75, and no oxide of Hf or Zr could be checked. Other temperatures are nearly unchecked, and the cold values can be much lower still, as Si₃N₄'s was at 100 K.", "at_300_k_w_per_m_k": 1.18, "along_x_y_and_z_at_300_k_w_per_m_k": [1.24, 1.12, 1.18], "by_temperature_w_per_m_k": {"100 K": 0.498, "150 K": 0.758, "200 K": 0.945, "250 K": 1.08, "300 K": 1.18, "400 K": 1.31, "500 K": 1.39, "600 K": 1.44}}, "dielectric_response": {"method": "Perturbation theory in r²SCAN+rVV10 by our DFT code, on a shifted 2×2×2 mesh, with the ions' part from the harmonic modes at Γ. One soft mode can dominate that part in a cell.", "known_error": "These weren't themselves checked against measurements. In 356 oxide cells both constants were a median 2% above those of a method in VASP, whose static constant erred by about 25% against measured oxides. That one was 1.6 to 1.8 times too high for five of nine films with much La or Zr, and only 0.4 to 0.6 of the four highest measured constants, those of Nb₂O₅, SrTa₂O₆, LaLuO₃ and a bismuth borate.", "electronic_dielectric_constant": 3.06, "static_dielectric_constant": 7.89, "mean_born_charges_e": {"Al": 2.73, "B": 1.99, "Mg": 2.08, "N": -2.17, "O": -1.84, "Si": 3.15}}, "run_times": ["r²SCAN+rVV10 relaxation, perturbation theory with a field and Allen–Feldman sums in our DFT code (99 atoms): 334 s on 16 vCPUs (AMD EPYC)."]}